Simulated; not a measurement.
{"formula": "TlMgPO4·6H2O", "space_group": "Pmn2_1", "property": "dielectric response", "method": {"name": "r²SCAN perturbation theory for the field, and r²SCAN+rVV10 finite displacements for the vibrations, at 0 K", "program": "dft", "known_error": "In our tests against measurements, in r²SCAN, electronic permittivities of main-group and closed-shell compounds were typically 4% too high (65 crystals), but no tested crystal was molecular or hydrogen-bonded."}, "notes": ["The indices and the reflectance, at normal incidence, hold well below the gap and above the vibrations, and the polarisability is by Clausius and Mossotti's relation. A single permittivity is a mean over directions, and the single index and the reflectance follow from the mean electronic permittivity. The principal indices are listed lowest first, and the birefringence is their spread.", "Tensors have x along a and y in the plane of a and b, and a Born tensor is that of the atom at its site's listed position, with a row for each direction of the field. An element's sites are numbered in the structure's order.", "The listed frequencies are harmonic, at Γ and transverse, with each degenerate set given once, and a negative one is imaginary. Stability away from Γ wasn't calculated.", "The values leave out spin–orbit coupling.", "The remaining notes are on the crystal's structure and ground state.", "The gap in r²SCAN+rVV10 is typically 20 to 30% too narrow, by our tests.", "With spin–orbit coupling a gap in r²SCAN+rVV10 is usually too narrow, so it needn't be nearer the real one than the gap without."], "caution": "Some of these results are doubtful; see the notes after them.", "values": {"static_permittivity": null, "electronic_permittivity": 2.57, "ionic_permittivity": null, "refractive_index": 1.6, "principal_refractive_indices": [1.599, 1.603, 1.607], "birefringence": 0.009, "reflectance_below_the_gap": 0.054, "electronic_polarisability_Å3_per_formula_unit": 18.8, "static_permittivity_tensor": null, "electronic_permittivity_tensor": [[2.56, 0, 0], [0, 2.57, 0], [0, 0, 2.58]], "born_charges_e": [{"site": "Tl", "mean": 1.63, "tensor": [[1.58, 0, 0], [0, 1.65, -0.2], [0, -0.24, 1.65]]}, {"site": "Mg", "mean": 2.06, "tensor": [[2.15, 0, 0], [0, 1.96, -0.07], [0, -0.04, 2.08]]}, {"site": "H1", "mean": 0.59, "tensor": [[0.4, 0, 0], [0, 0.72, 0.38], [0, 0.41, 0.64]]}, {"site": "H2", "mean": 0.75, "tensor": [[0.41, 0, 0], [0, 0.28, -0.32], [0, -0.19, 1.54]]}, {"site": "H3", "mean": 0.73, "tensor": [[1.28, 0.45, -0.42], [0.38, 0.48, -0.07], [-0.32, -0.07, 0.42]]}, {"site": "H4", "mean": 0.72, "tensor": [[0.8, 0.38, 0.38], [0.46, 0.67, 0.41], [0.5, 0.43, 0.67]]}, {"site": "H5", "mean": 0.73, "tensor": [[0.95, 0.6, 0.2], [0.69, 0.84, 0.25], [0.1, 0.14, 0.4]]}, {"site": "H6", "mean": 0.71, "tensor": [[0.34, -0.17, -0.34], [-0.11, 0.49, 0.49], [-0.2, 0.41, 1.31]]}, {"site": "H7", "mean": 0.72, "tensor": [[0.36, -0.4, 0.06], [-0.31, 1.42, -0.2], [0.01, -0.09, 0.37]]}, {"site": "P", "mean": 3.41, "tensor": [[3.48, 0, 0], [0, 3.28, -0.08], [0, 0.01, 3.46]]}, {"site": "O1", "mean": -1.41, "tensor": [[-1.83, 0, 0], [0, -1.28, -0.09], [0, -0.11, -1.13]]}, {"site": "O2", "mean": -1.81, "tensor": [[-1.34, 0, 0], [0, -1.52, -0.16], [0, -0.22, -2.56]]}, {"site": "O3", "mean": -1.86, "tensor": [[-1.53, 0, 0], [0, -2.34, 0.44], [0, 0.42, -1.72]]}, {"site": "O4", "mean": -1.27, "tensor": [[-1.1, 0, 0], [0, -1.07, 0.04], [0, -0.02, -1.64]]}, {"site": "O5", "mean": -1.85, "tensor": [[-2.19, 0.47, 0.23], [0.48, -1.83, -0.31], [0.21, -0.37, -1.52]]}, {"site": "O6", "mean": -1.42, "tensor": [[-1.31, -0.01, -0.02], [-0.14, -1.65, 0.12], [-0.06, 0.1, -1.28]]}, {"site": "O7", "mean": -1.38, "tensor": [[-1.35, 0.08, 0.25], [0.06, -1.26, 0.02], [0.23, 0.06, -1.53]]}], "infrared_active_frequencies_cm-1": [32, 34, 37, 48, 54, 63, 77, 97, 102, 105, 117, 132, 137, 149, 156, 158, 170, 176, 182, 207, 222, 233, 235, 239, 240, 242, 258, 259, 279, 287, 291, 313, 320, 327, 338, 339, 347, 392, 394, 399, 414, 444, 445, 449, 470, 480, 490, 552, 556, 569, 573, 576, 584, 756, 762, 770, 781, 783, 803, 819, 833, 834, 838, 854, 874, 889, 913, 922, 922, 939, 941, 949, 954, 968, 977, 985, 987, 993, 1000, 1009, 1014, 1016, 1025, 1046, 1098, 1662, 1672, 1679, 1687, 1689, 1696, 1705, 1709, 1726, 1737, 2957, 2969, 2990, 2993, 3007, 3030, 3045, 3057, 3092, 3097, 3108, 3126, 3127, 3152, 3184, 3270, 3282, 3504, 3508], "permittivity_that_each_adds": null, "other_optical_frequencies_cm-1": [-13, 30, 77, 111, 134, 166, 183, 224, 251, 267, 319, 372, 431, 480, 564, 586, 748, 781, 824, 847, 849, 909, 927, 957, 997, 1030, 1672, 1681, 2957, 2968, 3008, 3080, 3189], "highest_polar_longitudinal_frequency_cm-1": 3522}, "structure": {"cell": {"a": 6.764, "b": 6.088, "c": 11.146}, "sites": [["Tl", "2a", 0, 0.1332, 0.0083], ["Mg", "2a", 0, 0.1143, 0.3539], ["H", "2a", 0, 0.6634, 0.3849], ["H", "2a", 0, 0.7681, 0.5161], ["H", "4b", 0.1184, 0.4936, 0.2344], ["H", "4b", 0.1748, 0.6834, 0.9226], ["H", "4b", 0.1758, 0.8903, 0.706], ["H", "4b", 0.2052, 0.2906, 0.5444], ["H", "4b", 0.2474, 0.1379, 0.7208], ["P", "2a", 0, 0.5111, 0.7211], ["O", "2a", 0, 0.4304, 0.2755], ["O", "2a", 0, 0.5401, 0.8579], ["O", "2a", 0, 0.7398, 0.6596], ["O", "2a", 0, 0.8026, 0.4286], ["O", "4b", 0.1872, 0.3868, 0.6805], ["O", "4b", 0.2103, 0.0168, 0.2322], ["O", "4b", 0.2279, 0.2202, 0.4649]], "relaxed_in": "r²SCAN+rVV10", "starting_structure": "a calculated one from the Materials Project"}, "ground_state": {"method": "r²SCAN+rVV10", "program": "dft", "energy_above_hull_meV_per_atom": 0, "magnetic_order": "none"}, "notes_on_the_results": {"notes": ["Light that passes straight through the layers has indices of 1.599 and 1.607, which differ by 0.009.", "The static permittivity is too unsure to count as a result. It rests on a polar vibration so soft, at 32 cm⁻¹, that a small error in the forces would change it by more than a fifth. As calculated, the static permittivity would be 12.2 along a, 8.06 along b and 8.36 along c, with a mean of 9.55.", "The lowest optical vibration's kinetic energy is 64% O and 20% Tl, and the highest one's 94% H.", "By site, the lowest vibration's kinetic energy is 29% O4, 20% Tl and 10% O6.", "The lowest vibration at Γ, at 13i cm⁻¹, is too near zero to tell whether the crystal would distort.", "A proton lies in a short hydrogen bond, which harmonic vibrations describe poorly."]}, "run_times": {"this_property": ["r²SCAN+rVV10 finite-difference Γ-point phonons with their ground state (50 atoms, 24 k-points): 5.5 min on 16 vCPUs (AMD EPYC).", "r²SCAN DFPT permittivity and Born charges with their ground state (50 atoms, 24 k-points, further k-points of its own for the field's response): 60 s on 4 vCPUs (Intel Xeon Platinum 8488C).", "Together these used 93 vCPU-minutes."]}}